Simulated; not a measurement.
{"material": "amorphous Hf₅₁Zr₂₅Al₁₄Ti₁₀ oxide", "family": "amorphous high-κ oxides", "design": {"base": "Hf", "second": "Zr", "second_percent": 25, "third": "Al", "third_percent": 14, "fourth": "Ti", "fourth_percent": 10, "nitrogen": 0}, "nominal_atomic_percent": {"Al": 4.78, "Hf": 17.41, "O": 65.87, "Ti": 3.41, "Zr": 8.53}, "method": "One cell of this glass, which learned potentials quenched from the melt and DFT then relaxed. One cell's values scatter about the glass's. Springs kept the hot anions from pairing. So fast a quench leaves more disorder than a real glass has, and the composition may really crystallise or unmix. VASP then calculated the cells in r²SCAN+rVV10 at one k-point, without spin. A cell counts as relaxed if no force is over 0.15 eV/Å. A learned potential proposes how the ions follow a strain or a field, and directions in which it slides are pinned. That can leave one cell's modulus a fifth too high. The moduli are Voigt's averages, an upper bound. Neighbours are counted within 1.32 times the cation's usual distance to its three nearest anions, and their means are over the cations. The mean bond length averages each kind of bond's median. The formation energy is from the elements' crystals and molecules, whose runs had their own cutoff and k-meshes, with no correction. The electrons' responses are plain r²SCAN's. The spectrum is of independent electrons on a finer mesh, with the empty bands raised by HSE06's shift. Tauc's line is fitted where α is 30,000 to 200,000 per cm, and no gap is given where it ends well below the cells' lowest transitions. The index is at 633 nm, from ε∞ in a finite field, with that spectrum's dispersion.", "check_against_measurements": {"summary": "Against measurements on dense films and bulk glasses of oxides and oxynitrides, this method's mean error, and its root-mean-square error in a change, were: density 1% low and 5% (45 cases); Young's modulus 18% low and 21% (29 cases); index 1% high and 3% (34 cases); dielectric constant κ 3% low and 37% (76 cases); Tauc gap 13% low and 23% (31 cases, and 1 with no value). Over amorphous materials of all sorts, they were 1% high and 2% for 50 bond lengths, and 1% high and 13% for 53 coordination numbers. No formation energy or thermal conductivity was compared.", "properties": {"density": {"bar": "met", "least_change_taken_as_resolved": "12%"}, "Young's modulus": {"bar": "missed, with an error in a change of 21% (23% among films), against a bar of 11% and 64% for predicting no change", "least_change_taken_as_resolved": "26%"}, "refractive index": {"bar": "missed, with an error in a change of 4.1% among films, against a bar of 3.5% and 19% for predicting no change", "least_change_taken_as_resolved": "7%"}, "dielectric constant κ": {"bar": "missed, with an error in a change of 37% (45% among films), against a bar of 15% and 90% for predicting no change", "least_change_taken_as_resolved": "57%"}, "Tauc gap": {"bar": "missed, with an error in a change of 23%, against a bar of 9% and 39% for predicting no change", "least_change_taken_as_resolved": "26%"}, "mean bond length": {"bar": "missed, with an error in a change of 2.7% among films, against a bar of 2% and 22% for predicting no change", "least_change_taken_as_resolved": "4%"}, "mean coordination number": {"bar": "missed, with an error in a change of 13% (15% among films), against a bar of 10% and 69% for predicting no change", "least_change_taken_as_resolved": "17%"}}}, "atoms_in_the_cell": {"Al": 4, "Hf": 18, "O": 66, "Ti": 3, "Zr": 9}, "density_g_per_cm3": 7.469, "youngs_modulus_gpa": 170.009, "mean_coordination": 6.294, "mean_bond_length_angstrom": 2.086, "formation_energy_ev_per_atom": -3.639, "static_dielectric_constant": 18.001, "refractive_index": 2.119, "tauc_gap_ev": 4.228, "bulk_modulus_gpa": 147.742, "shear_modulus_gpa": 64.977, "electronic_dielectric_constant": 4.351, "hse06_gap_between_levels_at_gamma_ev": 4.623, "failures": [], "structure_from_the_learned_potential": {"cubic_cell_side_angstrom": 10.612, "positions_angstrom": {"Al": [[6.104, 8.132, 4.166], [4.916, 2.654, 3.519], [0.702, 8.373, 5.308], [4.343, 5.018, 10.378]], "Hf": [[2.224, 6.79, 0.966], [4.222, 5.882, 3.368], [1.923, 0.044, 9.41], [9.007, 8.294, 3.03], [2.124, 7.684, 7.869], [5.963, 9.88, 6.543], [7.531, 0.597, 2.274], [7.142, 4.462, 8.892], [1.649, 10.116, 2.039], [2.15, 3.387, 5.511], [0.546, 5.486, 3.379], [10.381, 5.205, 7.096], [4.842, 9.376, 1.777], [4.726, 2.007, 7.158], [10.05, 4.982, 0.182], [8.896, 8.511, 7.076], [1.619, 3.152, 8.89], [9.544, 1.711, 10.556]], "O": [[6.896, 5.466, 1.499], [0.425, 4.875, 9.001], [9.269, 1.851, 5.428], [10.061, 9.596, 5.779], [3.919, 5.587, 1.378], [5.294, 6.611, 5.05], [4.952, 9.321, 4.904], [0.919, 1.323, 2.64], [5.96, 5.271, 7.132], [8.357, 6.006, 9.865], [8.715, 3.958, 7.502], [8.63, 3.587, 10.222], [1.329, 9.635, 4.043], [1.665, 1.323, 5.395], [6.046, 8.891, 8.323], [6.543, 2.054, 3.204], [2.261, 8.747, 6.133], [4.97, 7.668, 2.795], [2.242, 6.631, 3.082], [3.206, 6.524, 9.771], [2.229, 5.818, 7.192], [2.944, 8.705, 1.13], [4.202, 7.302, 7.461], [1.234, 4.988, 1.387], [5.565, 0.883, 8.953], [6.676, 9.456, 2.922], [0.808, 8.994, 8.901], [8.472, 7.849, 1.157], [0.426, 4.822, 5.231], [0.446, 10.536, 0.301], [7.994, 4.384, 4.602], [3.07, 3.646, 10.356], [5.841, 0.465, 0.9], [0.212, 7.378, 6.89], [0.892, 3.344, 7.061], [10.376, 7.287, 4.18], [8.327, 1.337, 9.04], [4.008, 2.534, 1.992], [7.569, 7.065, 3.783], [1.756, 3.703, 3.492], [4.065, 0.104, 6.81], [7.875, 10.359, 7.32], [0.508, 3.005, 0.2], [0.541, 1.435, 8.891], [8.47, 10.52, 0.519], [3.366, 5.015, 5.012], [6.335, 1.203, 6.035], [5.519, 4.319, 3.431], [6.427, 2.935, 7.756], [4.025, 2.2, 4.998], [8.602, 6.45, 6.917], [5.737, 6.09, 9.675], [0.204, 8.611, 1.918], [8.621, 8.73, 9.091], [2.771, 0.809, 0.526], [5.844, 8.427, 0.175], [5.589, 3.64, 10.159], [0.386, 6.912, 10.596], [3.583, 3.706, 7.201], [7.215, 8.373, 5.813], [9.479, 5.007, 2.267], [8.694, 2.244, 1.832], [3.179, 1.654, 8.741], [3.368, 9.109, 9.078], [9.085, 10.312, 3.306], [3.558, 10.465, 2.974]], "Ti": [[7.101, 6.777, 0.374], [4.745, 7.877, 9.174], [4.107, 5.602, 6.626]], "Zr": [[7.617, 3.962, 2.741], [10.514, 0.696, 4.533], [2.012, 2.915, 1.688], [3.134, 10.385, 5.023], [7.132, 10.285, 9.506], [10.068, 8.719, 10.54], [7.199, 5.902, 5.591], [4.538, 1.892, 10.488], [8.057, 1.913, 7.015]]}}, "structure_relaxed_by_dft": {"cubic_cell_side_angstrom": 10.59, "positions_angstrom": {"Al": [[6.102, 8.092, 4.155], [4.918, 2.658, 3.523], [0.701, 8.348, 5.299], [4.336, 5.011, 10.354]], "Hf": [[2.217, 6.783, 0.955], [4.203, 5.872, 3.367], [1.91, 0.061, 9.369], [8.962, 8.274, 3.034], [2.099, 7.656, 7.876], [5.962, 9.855, 6.504], [7.535, 0.598, 2.275], [7.123, 4.453, 8.878], [1.642, 10.1, 2.034], [2.138, 3.381, 5.494], [0.542, 5.475, 3.37], [10.339, 5.173, 7.072], [4.842, 9.363, 1.796], [4.716, 2.001, 7.155], [10.021, 4.979, 0.174], [8.885, 8.487, 7.071], [1.627, 3.172, 8.853], [9.539, 1.702, 10.53]], "O": [[6.878, 5.439, 1.459], [0.409, 4.875, 8.97], [9.276, 1.865, 5.432], [10.055, 9.576, 5.787], [3.907, 5.577, 1.375], [5.281, 6.605, 5.043], [4.95, 9.295, 4.866], [0.915, 1.328, 2.634], [5.931, 5.24, 7.116], [8.334, 5.994, 9.825], [8.681, 3.952, 7.49], [8.607, 3.574, 10.202], [1.326, 9.605, 4.037], [1.682, 1.316, 5.382], [6.019, 8.871, 8.29], [6.536, 2.047, 3.207], [2.262, 8.7, 6.125], [4.973, 7.638, 2.774], [2.233, 6.626, 3.077], [3.186, 6.503, 9.74], [2.221, 5.789, 7.184], [2.938, 8.698, 1.128], [4.185, 7.289, 7.446], [1.226, 4.995, 1.373], [5.549, 0.886, 8.946], [6.698, 9.406, 2.913], [0.764, 9.006, 8.845], [8.453, 7.811, 1.161], [0.447, 4.814, 5.218], [0.452, 10.521, 0.29], [8.011, 4.351, 4.605], [3.064, 3.65, 10.336], [5.84, 0.461, 0.916], [0.209, 7.343, 6.877], [0.869, 3.33, 7.036], [10.35, 7.272, 4.173], [8.313, 1.319, 9.026], [4.012, 2.546, 1.994], [7.548, 7.0, 3.76], [1.776, 3.714, 3.473], [4.07, 0.088, 6.798], [7.859, 10.322, 7.312], [0.507, 3.017, 0.194], [0.53, 1.457, 8.866], [8.471, 10.481, 0.528], [3.362, 5.003, 5.014], [6.329, 1.199, 6.015], [5.526, 4.327, 3.441], [6.414, 2.92, 7.752], [4.037, 2.23, 5.01], [8.569, 6.437, 6.909], [5.711, 6.086, 9.64], [0.18, 8.612, 1.917], [8.565, 8.681, 9.085], [2.756, 0.824, 0.523], [5.821, 8.433, 0.162], [5.57, 3.633, 10.134], [0.383, 6.914, 10.558], [3.542, 3.69, 7.214], [7.226, 8.361, 5.767], [9.455, 5.009, 2.257], [8.686, 2.238, 1.826], [3.168, 1.648, 8.715], [3.327, 9.084, 9.056], [9.067, 10.294, 3.324], [3.548, 10.455, 2.969]], "Ti": [[7.088, 6.775, 0.363], [4.734, 7.868, 9.144], [4.088, 5.583, 6.626]], "Zr": [[7.611, 3.958, 2.735], [10.497, 0.692, 4.532], [2.01, 2.915, 1.673], [3.129, 10.337, 5.018], [7.11, 10.257, 9.496], [10.031, 8.721, 10.515], [7.183, 5.865, 5.574], [4.531, 1.884, 10.486], [8.041, 1.9, 7.001]]}}, "run_times": ["melt and quench on the learned potential PET-MAD-S 1.6 (with VASP's single points, to correct its pressure), 6 runs (97 to 102 atoms): 5,152 to 6,897 s each on 4 vCPUs (AMD EPYC).", "r²SCAN+rVV10 relaxation in VASP, 6 runs (97 to 102 atoms): 321 to 2,517 s each on 16 vCPUs (AMD EPYC, Intel Xeon).", "r²SCAN response to a field in VASP, 4 runs (97 to 102 atoms): 1,004 to 2,507 s each on 16 vCPUs (AMD EPYC, Intel Xeon).", "r²SCAN+rVV10 force constants in VASP, 4 runs (97 to 102 atoms): 583 to 911 s each on 16 vCPUs (AMD EPYC, Intel Xeon).", "r²SCAN+rVV10 elastic constants in VASP, 6 runs (97 to 102 atoms): 1,076 to 1,854 s each on 16 vCPUs (AMD EPYC, Intel Xeon).", "HSE06 levels in VASP, 4 runs (97 to 102 atoms): 274 to 349 s each on 16 vCPUs (AMD EPYC).", "r²SCAN optical spectrum in VASP, 4 runs (97 to 102 atoms): 564 to 1,272 s each on 16 vCPUs (AMD EPYC, Intel Xeon)."]}